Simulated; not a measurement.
{"formula": "IrPd2Pt3", "space_group": "C2/m", "property": "Mössbauer parameters", "of": {"nucleus": "193Ir"}, "method": {"name": "r²SCAN", "program": "dft", "known_error": "These runs use's own PAW data, which differ from the ground state's."}, "notes": ["Spin–orbit coupling is left out, which can move the gradients at and beside Ir and Pt. In our tests it moved some heavy elements' by next to nothing, and Bi's in Bi₂Se₃ by over half."], "structure": {"cell": {"a": 4.786, "b": 8.291, "c": 9.167, "beta": 99.99}, "sites": [["Ir", "4g", 0, 0.3338, 0], ["Pd", "2a", 0, 0, 0], ["Pd", "2d", 0, 0.5, 0.5], ["Pd", "4h", 0, 0.1655, 0.5], ["Pt", "4i", 0.2529, 0, 0.7519], ["Pt", "8j", 0.2498, 0.3322, 0.7526]], "relaxed_in": "r²SCAN", "starting_structure": "a calculated one from the Alexandria database"}, "values": {"sites": {"Ir": {"isomer_shift_mm_per_s": -0.32, "quadrupole_splitting_mm_per_s": -0.45, "Vzz_1e21_V_per_m2": -2.91, "asymmetry": 0.04, "Vzz_axis": "at 35° to its shortest bond (to Pt)"}}}, "ground_state": {"method": "r²SCAN", "program": "dft", "energy_above_hull_meV_per_atom": 51, "magnetic_order": "none"}, "notes_on_the_results": {"notes": ["The parameters are for atoms at rest. Velocities are for the γ ray of 73 keV. The splitting has the sign of eQVzz, for the ground level's tabulated quadrupole moment Q of +751 mb (Stone, IAEA, INDC(NDS)-0833, 2021).", "At Ir, a coarser mesh of k-points changes the quadrupole splitting by 0.04 mm/s.", "By Löwdin's projections in the DFT code, Ir's d orbitals hold 7.86 electrons, and dxy + dx²−y² − (dxz + dyz)/2 − dz² is 0.00, with z along the axis of Vzz. These counts move charge from anions to cations, so they compare only between sites with like neighbours, and to about 0.03 electron. A positive imbalance makes Vzz more positive, but uneven p orbitals, which aren't counted, often outweigh it.", "The isomer shift is against Ir metal, from the density at the nucleus by a straight line that is fitted to the measured shifts of 7 sites. So few sites make the known error itself unsure, and five of them are complex ions, which we calculated in salts of our own choice."]}, "run_times": {"this_property": ["r²SCAN single point with electric field gradients (12 atoms, 1,183 k-points): 1.8 min on 16 vCPUs (Intel Xeon).", "r²SCAN single point with electric field gradients on a coarser k-mesh as a check (12 atoms, 540 k-points): 58 s on 4 vCPUs (Intel Xeon).", "r²SCAN single point (12 atoms, 512 k-points): 1.9 min on 16 vCPUs (Intel Xeon).", "Together these used 62 vCPU-minutes."]}}